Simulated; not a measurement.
{"material": "LiPd2Sn", "structure_type": "space group Fm-3m", "space_group": "Fm-3m (225)", "method": "Plane-wave PAW DFT, on a perfect, fully ordered crystal. r²SCAN, PBEsol and RPBE each relaxed it at 0 K within its space group, and searched its primitive cell for a lower electronic or magnetic state. Each keeps its own lattice. The main method is r²SCAN, whose lattice and moments any further method takes, with no such search. Spin–orbit coupling is left out unless it's named. The linearised Boltzmann equation was solved with harmonic phonons and their couplings from density-functional perturbation theory. It leaves out thermal expansion, anharmonicity, defects, and scattering by other electrons or by spins. A mean resistivity is that of the mean conductivity. A mean free path is the Fermi surface's ρλ over the resistivity, unless it's weighted by the current.", "lab_check": "This method missed its lab check. At room temperature the main method differed from the measured phonon-limited resistivities of 10 compounds by a factor of 1.6 on average (7 too low). Studies of one compound can differ by 70%. It differed from 16 less certain values, most of which include defects' resistance, by a factor of 1.9 on average (15 too low).", "conventional_cell_by_method": {"r²SCAN": {"a_A": 6.2938}, "PBEsol": {"a_A": 6.2515}, "RPBE": {"a_A": 6.4125}}, "primitive_cell_in_r²SCAN": {"vectors_A": [[0.0, 3.1469, 3.1469], [3.1469, 0.0, 3.1469], [3.1469, 3.1469, 0.0]], "fractional_sites": [["Li", 0.0, 0.0, 0.0], ["Pd", 0.25, 0.25, 0.25], ["Pd", 0.75, 0.75, 0.75], ["Sn", 0.5, 0.5, 0.5]]}, "doubts": ["Some of these results are doubtful; see the notes after them."], "by_method": {"r²SCAN": {"resistivity_uohm_cm": {"295 K": 9.05, "373 K": 11.6, "673 K": 21.0}, "at_295_K": {"mean_free_path_nm": 9.14, "current_weighted_mean_free_path_nm": 11.6}, "on_the_0_K_Fermi_surface": {"electron_phonon_coupling": 0.45, "transport_coupling": 0.513, "log_mean_phonon_meV": 8.58, "squared_plasma_energy_eV2": 58.1}}, "RPBE": {"resistivity_uohm_cm": {"295 K": 10.2, "373 K": 13.0, "673 K": 23.6}, "at_295_K": {"mean_free_path_nm": 8.46, "current_weighted_mean_free_path_nm": 10.4}, "on_the_0_K_Fermi_surface": {"electron_phonon_coupling": 0.435, "transport_coupling": 0.489, "log_mean_phonon_meV": 8.4, "squared_plasma_energy_eV2": 50.5}}, "r²SCAN with spin–orbit coupling": {"resistivity_uohm_cm": {"295 K": 9.29, "373 K": 11.9, "673 K": 21.5}, "at_295_K": {"mean_free_path_nm": 8.93, "current_weighted_mean_free_path_nm": 11.3}, "on_the_0_K_Fermi_surface": {"electron_phonon_coupling": 0.458, "transport_coupling": 0.523, "log_mean_phonon_meV": 8.45, "squared_plasma_energy_eV2": 57.4}}}, "no_result_at_295_K": {"PBEsol": "Its harmonic phonons have imaginary modes, of up to 0.59i meV, beside which the resistivity has no converged value. With any such modes left out, the bulk's mean came to 9.95 µΩ cm at 295 K, which may be far off."}, "no_result_at_373_K": {"PBEsol": "Its harmonic phonons have imaginary modes, of up to 0.6i meV, beside which the resistivity has no converged value. With any such modes left out, the bulk's mean came to 12.7 µΩ cm at 373 K, which may be far off."}, "no_result_at_673_K": {"PBEsol": "Its harmonic phonons have imaginary modes, of up to 0.46i meV, beside which the resistivity has no converged value. With any such modes left out, the bulk's mean came to 22.8 µΩ cm at 673 K, which may be far off."}, "mean_resistivity_at_295_K": {"range_across_methods_as_percent_of_their_mean": 12.0, "over_copper's_in_the_same_functional": {"r²SCAN": 5.46, "RPBE": 5.48, "r²SCAN with spin–orbit coupling": 5.6}}, "convergence_in_r²SCAN_at_295_K": {"meshes": {"electrons": [16, 16, 16], "phonons": [4, 4, 4], "scattering": [16, 16, 16]}, "compared_with": "only a scattering mesh of half the divisions", "largest_change_of_the_resistivity_along_an_axis_percent": 0.0}, "notes_on_the_results": {"doubts": ["In r²SCAN, PBEsol and r²SCAN with spin–orbit coupling the program warned that its phonons hadn't converged with their meshes.", "Its lattice has imaginary harmonic phonons at 295 K in PBEsol, of up to 0.59i meV. Whether the real crystal keeps this structure wasn't calculated."]}, "run_times": ["r²SCAN relaxation of the crystal, with a search for lower electronic states, in the DFT code (4 atoms): 21 s on 32 vCPUs (AMD EPYC).", "PBEsol relaxation of the crystal, with a search for lower electronic states, in the DFT code (4 atoms): 92 s on 32 vCPUs (Intel Xeon).", "RPBE relaxation of the crystal, with a search for lower electronic states, in the DFT code (4 atoms): 17 s on 32 vCPUs (AMD EPYC).", "r²SCAN phonons and phonon-limited resistivity, in the DFT code, 2 runs (4 atoms): 68 to 71 s each on one H100.", "PBEsol phonons and phonon-limited resistivity, in the DFT code, 2 runs (4 atoms): 42 to 44 s each on one H100.", "RPBE phonons and phonon-limited resistivity, in the DFT code (4 atoms): 61 s on one H100.", "r²SCAN with spin–orbit coupling phonons and phonon-limited resistivity, in the DFT code, 2 runs (4 atoms): 1,908 to 4,933 s each on 32 vCPUs (AMD EPYC, Intel Xeon).", "RPBE phonons and phonon-limited resistivity, in the DFT code (4 atoms): 146 s on 32 vCPUs (AMD EPYC)."]}